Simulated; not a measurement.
{"formula": "C7H17NO2Si", "space_group": "P2_1", "property": "Bader charges", "method": {"name": "r²SCAN+rVV10, with Bader's analysis of the density", "program": "our DFT code", "known_error": "In our tests on over 100 crystals, our DFT code's and VASP's mean charges of an element differed by 0.01 e in the median, and by about 0.3 e at most, in perchlorates, where our DFT code's match a calculation with all the electrons."}, "notes": ["Sites are numbered by element in the order of the structure's list, and are given only where an element's atoms differ by 0.05 e or more.", "A Bader charge is not an oxidation state: in a salt it's usually smaller, and in an alloy it also counts how the atoms share the space.", "Our own script averages the atoms' charges, and gives any maximum of the density on a bond between two like atoms of a non-metal or metalloid to those atoms.", "The remaining notes are on the crystal's structure and ground state.", "In a crystal of molecules, the gap in r²SCAN+rVV10 was typically 35 to 45% narrower than by G₀W₀ in our tests."], "values": {"mean_charges_e": {"N": -1.16, "H": 0.11, "Si": 2.92, "C": -0.15, "O": -1.29}, "charges_of_unlike_sites_e": {"H1": 0.04, "H2": 0.01, "H3": 0.01, "H4": 0.03, "H5": 0.03, "H6": 0.48, "H7": 0.04, "H8": 0.51, "H9": 0.02, "H10": 0.02, "H11": 0.52, "H12": 0.03, "H13": 0.05, "H14": 0.01, "H15": 0.02, "H16": 0.04, "H17": 0.01, "C1": -0.79, "C2": -0.03, "C3": 0.31, "C4": 1.74, "C5": -0.72, "C6": -0.78, "C7": -0.8}, "mean_basin_volumes_Å3": {"N": 12.3, "H": 6.2, "Si": 4.6, "C": 10.6, "O": 16.4}}, "structure": {"cell": {"a": 6.541, "b": 5.828, "c": 12.728, "beta": 101.8}, "sites": [["N", "2a", 0.2165, 0.0026, 0.462], ["H", "2a", -0.0112, 0.4041, 0.1842], ["H", "2a", 0.0554, 0.1265, 0.9121], ["H", "2a", 0.0806, 0.3775, 0.0631], ["H", "2a", 0.1008, 0.5464, 0.7061], ["H", "2a", 0.13, 0.2515, 0.7405], ["H", "2a", 0.1455, 0.9672, 0.5255], ["H", "2a", 0.1775, 0.3503, 0.616], ["H", "2a", 0.1702, 0.1686, 0.4348], ["H", "2a", 0.2329, 0.0201, 0.2446], ["H", "2a", 0.3164, 0.9155, 0.0447], ["H", "2a", 0.377, 1.0015, 0.4882], ["H", "2a", 0.3412, 0.978, 0.7198], ["H", "2a", 0.4472, 0.8994, 0.3325], ["H", "2a", 0.4282, 0.3686, 0.8802], ["H", "2a", 0.4543, 0.6657, 0.023], ["H", "2a", 0.4584, 0.3279, 0.3241], ["H", "2a", 0.4871, 0.7701, 0.8033], ["Si", "2a", 0.3132, 0.6319, 0.1897], ["C", "2a", 0.0577, 0.4978, 0.1257], ["C", "2a", 0.079, 0.3713, 0.675], ["C", "2a", 0.1502, 0.8299, 0.3734], ["C", "2a", 0.1936, 0.5904, 0.4254], ["C", "2a", 0.2866, 0.8643, 0.2902], ["C", "2a", 0.4244, 0.7843, 0.0845], ["C", "2a", 0.498, 0.907, 0.7458], ["O", "2a", 0.0632, 0.4328, 0.3918], ["O", "2a", 0.3558, 0.5689, 0.4957]], "relaxed_in": "r²SCAN+rVV10", "starting_structure": "a measured one from the Crystallography Open Database"}, "ground_state": {"method": "r²SCAN+rVV10", "program": "our DFT code", "energy_above_hull_meV_per_atom": 185, "magnetic_order": "none"}, "notes_on_the_results": {"notes": ["The basins leave out 4% of the cell, where the density is under 0.001 electrons per bohr³."]}, "run_times": {"this_property": ["Our DFT code, r²SCAN+rVV10 single point with Bader charges (56 atoms, 105 k-points): 37 s on 16 vCPUs (AMD EPYC)."]}}